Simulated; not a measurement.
{"formula": "VRu3Si2", "space_group": "P4/mmm", "property": "plasma frequency and Fermi velocity", "method": {"name": "r²SCAN", "program": "The DFT code and BoltzTraP2 26.3.1", "known_error": "In our tests on 28 metals, its plasma frequencies missed the measured ones by 13% in the median and were mostly too high, most of all in the magnets Fe and FeSn, at 1.7 and 2.6 times the measured."}, "notes": ["BoltzTraP2 interpolated the bands from 1598 irreducible k-points. The sums over the Fermi surface are at 300 K, without spin–orbit coupling. The plasma frequency is Drude's, unscreened. All electrons are taken to have one mean free path λ, which isn't calculated. Correlations that make electrons heavier are left out.", "These are the figures of the magnetic order that is given, and can change much with that order.", "The remaining notes are on the crystal's structure and ground state.", "r²SCAN can give a metal moments that are too large, or that the real one lacks, and can choose the wrong order."], "caution": "The crystal's structure or ground state is in some doubt; see the notes after the results.", "values": {"plasma_frequency_eV": 4.28, "rms_fermi_velocity_1e5_m_per_s": 4.91, "resistivity_times_mean_free_path_1e-16_ohm_m2": 15.9, "lowest_plasma_frequency_eV": 2.27, "highest_plasma_frequency_eV": 4.99, "resistivity_times_mean_free_path_along_best_axis_1e-16_ohm_m2": 11.7, "resistivity_times_mean_free_path_along_worst_axis_1e-16_ohm_m2": 53.5, "spin_polarisation_of_current_percent": 20}, "structure": {"cell": {"a": 2.921, "c": 8.937}, "sites": [["V", "1a", 0, 0, 0], ["Ru", "1d", 0.5, 0.5, 0.5], ["Ru", "2h", 0.5, 0.5, 0.1785], ["Si", "2g", 0, 0, 0.335]], "relaxed_in": "r²SCAN", "starting_structure": "a calculated one from the Alexandria database"}, "ground_state": {"method": "r²SCAN", "program": "dft", "energy_above_hull_meV_per_atom": 63, "magnetic_order": "ferromagnetic", "kind_of_order_is_decided_in_this_method": false}, "notes_on_the_results": {"notes": ["The plasma frequency is 4.99 eV in the ab plane and 2.27 along c, with a root mean square of 4.28.", "The resistivity times λ is 11.7 × 10⁻¹⁶ Ω m² in the ab plane and 53.5 along c, with a harmonic mean of 15.9.", "The mean plasma frequency is 3.31 eV for the majority spin and 2.71 eV for the minority spin, which add in squares. In these sums the two spins have 0.29 and 0.07 states per eV and atom, with root-mean-square velocities of 4.26 and 6.93 × 10⁵ m/s. With one relaxation time, the current's spin polarisation is 20%, in favour of the majority spin.", "The remaining notes are on the crystal's structure and ground state.", "The magnetic order is undecided, since the lowest states are too close to rank with confidence."]}, "run_times": {"this_property": ["r²SCAN single point with band energies (6 atoms, 1,152 k-points, bands at 105 k-points, spin-polarised): 25 s on 4 vCPUs (AMD EPYC).", "r²SCAN single point with band energies, 7 runs (6 atoms, 1,152 k-points, spin-polarised): from 10 s (bands at 243 k-points) to 19 s (bands at 799 k-points) on 16 vCPUs (AMD EPYC), summing to 1.7 min.", "BoltzTraP2, band interpolation and Boltzmann transport, 4 runs (6 atoms, 14 bands): from 14 s (105 irreducible k-points) to 34 s (1,598 irreducible k-points) on 4 vCPUs (AMD EPYC), summing to 90 s.", "Together these used 35 vCPU-minutes."]}}